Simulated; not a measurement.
{"formula": "SrSn(PO4)2", "space_group": "C2/m", "property": "effective masses", "method": {"name": "r²SCAN without spin–orbit coupling or phonons, as the bare bands' conductivity masses, averaged over each edge's carriers at 300 K", "program": "The DFT code and BoltzTraP2 26.3.1", "known_error": "In our tests against HSE06 with spin–orbit coupling, r²SCAN's mean masses were 8% off for the electrons of 12 semiconductors and 13% off for the holes of nine, which were mostly too light."}, "notes": ["A carrier's mass is the harmonic mean over directions.", "The distance to the next band is the least at one k-point, among the states within 0.1 eV of the edge.", "Coordinates of k are in the reciprocal axes of the conventional cell.", "The remaining notes are on the crystal's structure and ground state.", "The gap in r²SCAN is typically 20 to 30% too narrow, by our tests."], "values": {"electron_mass_mₑ": 0.67, "electron_masses_by_direction_mₑ": {"along b": 0.5, "at 13° from a": 0.78, "at 13° from the normal to the ab plane": 0.85}, "electron_density_of_states_mass_mₑ": 0.66, "effective_density_of_conduction_states_at_300_K_per_cm3": 1.4e+19, "conduction_bottom_at": "Γ", "distance_to_the_next_conduction_band_eV": 2.44, "hole_mass_mₑ": 2.3, "hole_masses_by_direction_mₑ": {"at 13° from [10−1]": 1.5, "along b": 1.8, "at 9° from [101]": 16}, "hole_density_of_states_mass_mₑ": 3.3, "effective_density_of_valence_states_at_300_K_per_cm3": 1.5e+20, "valence_top_at": "zone-boundary point k = (1, 0, 0)", "distance_to_the_next_valence_band_eV": 0.18}, "structure": {"cell": {"a": 8.074, "b": 5.26, "c": 7.539, "beta": 93.51}, "sites": [["Sr", "2a", 0, 0, 0], ["Sn", "2c", 0, 0, 0.5], ["P", "4i", 0.3685, 0, 0.7183], ["O", "4i", 0.2453, 0, 0.5559], ["O", "4i", 0.2996, 0, 0.8993], ["O", "8j", 0.0204, 0.2591, 0.2977]], "relaxed_in": "r²SCAN", "starting_structure": "a calculated one from the Open Quantum Materials Database"}, "ground_state": {"method": "r²SCAN", "program": "dft", "energy_above_hull_meV_per_atom": 0, "magnetic_order": "none"}, "run_times": {"this_property": ["r²SCAN single point with band energies, 5 runs (12 atoms, 63 k-points): from 7 s (bands at 105 k-points) to 14 s (bands at 320 k-points) on 16 vCPUs (AMD EPYC), summing to 51 s.", "BoltzTraP2, band interpolation and Boltzmann transport (12 atoms, 4 bands, 613 irreducible k-points): 8 s on 4 vCPUs (AMD EPYC).", "Together these used 14 vCPU-minutes."]}}